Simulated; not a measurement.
{"formula": "Sr4CmTi5O15", "space_group": "C2/m", "property": "band gap", "method": {"name": "HSE06, without phonons or spin–orbit coupling", "program": "dft", "known_error": "In our tests HSE06 left no gap in two magnets that are measured to have one of about 1 eV or more."}, "notes": ["The calculation keeps the crystal's symmetry, so it could miss a gap that needs orbitals or charges to order, or atoms to pair.", "The remaining notes are on the crystal's structure and ground state.", "Nearly all the compounds of Cm from which the hull is built are copies of like elements' compounds, so a missing competing phase is likelier than usual.", "r²SCAN+U can choose the wrong magnetic order, or give one to a crystal that really has none."], "caution": "The crystal's structure or ground state is in some doubt; see the notes after the results.", "values": {"band_gap_eV": 0.0, "sizes_of_the_largest_moments_within_atomic_spheres_μB": {"Cm": 6.71, "Ti": 0.13}}, "structure": {"cell": {"a": 16.578, "b": 5.532, "c": 6.77, "beta": 105.74}, "sites": [["Sr", "4i", 0.1997, 0, 0.8002], ["Sr", "4i", 0.3995, 0, 0.6002], ["Cm", "2a", 0, 0, 0], ["Ti", "2c", 0, 0, 0.5], ["Ti", "4i", 0.2001, 0, 0.3017], ["Ti", "4i", 0.3999, 0, 0.0991], ["O", "2b", 0, 0.5, 0], ["O", "4f", 0.25, 0.25, 0.5], ["O", "4i", 0.0991, 0, 0.3988], ["O", "4i", 0.2988, 0, 0.1939], ["O", "8j", 0.0483, 0.2463, 0.706], ["O", "8j", 0.1451, 0.2453, 0.1]], "relaxed_in": "r²SCAN+U (U = 1.4 eV on Ti)", "starting_structure": "a guess, made by putting other elements into another crystal's structure, with its cell estimated from like compounds, by learned potentials and a fit to DFT's volumes"}, "ground_state": {"method": "r²SCAN+U", "program": "dft", "energy_above_hull_meV_per_atom": 14, "band_gap_eV": 0.0, "band_gap_with_spin_orbit_eV": 0.0, "magnetic_order": "ferromagnetic"}, "notes_on_the_results": {"notes": ["It isn't counted as a half-metal in HSE06: the majority spin has a gap of 3.62 eV, but the Fermi level lies at or beyond its upper edge.", "The remaining notes are on the crystal's structure and ground state.", "The ground state's Fermi level lies about 0.4 eV above a gap of about 2.4 eV, with 1 electron between them for every 25 atoms. A functional without exact exchange, or a high symmetry, can spread out a carrier that the real crystal traps.", "The crystal comes out as a metal with its U, which suits insulators: a U favours moments, and an order of charges or orbitals that would open a gap can be missed."]}, "run_times": {"this_property": ["HSE06 single point with band energies (25 atoms, 60 k-points, bands at 6 k-points, spin-polarised): 7.3 min on 16 vCPUs (AMD EPYC).", "PBEsol+U single point, 3 runs (25 atoms, 9 k-points, spin-polarised): 17 to 24 s each on 4 vCPUs (Intel Xeon), summing to 59 s.", "PBEsol+U search for the lowest filling of the orbitals (25 atoms, 9 k-points, spin-polarised, light settings): 15 s on 4 vCPUs (Intel Xeon).", "HSE06 single point with band energies, with its SCF unconverged, 2 runs (25 atoms, 60 k-points, bands at 6 k-points, spin-polarised): 4.3 to 8.6 min each on 32 vCPUs (Intel Xeon).", "Together these used 9.0 vCPU-hours."]}}